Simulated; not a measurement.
{"formula": "BiOBr", "space_group": "P4/nmm", "property": "the optical frequencies, with the atoms that move in each", "method": {"name": "lattice dynamics at Γ, starting from the crystal as relaxed in r²SCANh", "program": "our DFT code", "run_in": "r²SCANh", "as_run": ["Our DFT code calculated the vibrations at Γ by perturbation theory in r²SCANh, for the relaxed crystal."], "in_general": "The harmonic frequencies at the zone centre of the primitive cell are calculated in the ground state's own method and magnetic order, for a metal or an insulator. They leave out the longitudinal shift, anharmonicity and the rest of the zone, so they can't show that a crystal is stable. Against 15 or more crystals' measurements, r²SCAN's and HSE06's highest frequency was typically 2 or 3% off, more if soft. Our DFT code gives the force constants, or VASP the forces on displaced atoms, from which our own scripts take them. The scripts impose the crystal's symmetry and the acoustic sum rule, and find the modes."}, "notes": ["Our DFT code calculated the vibrations at Γ by perturbation theory in r²SCANh, for the relaxed crystal."], "structure": {"origin_choice": 2, "cell": {"a": 3.914, "c": 8.533}, "sites": [["Bi", "2c", 0.25, 0.25, 0.1454], ["O", "2a", 0.75, 0.25, 0], ["Br", "2c", 0.25, 0.25, 0.6695]], "relaxed_in": "r²SCANh", "starting_structure": "a measured one from the Crystallography Open Database"}, "values": {"lowest_optical_vibration_at_Γ_in_cm⁻¹": 53, "highest_vibration_at_Γ_without_the_longitudinal_shift_in_cm⁻¹": 487}, "notes_on_the_results": {"notes": ["Optical vibrations at Γ in cm⁻¹, each with the element that has the largest share of its kinetic energy: 53 (×2, 70% Br), 61 (×2, 89% Bi), 80 (×2, 89% Br), 108 (86% Br), 108 (73% Br), 167 (86% Bi), 264 (×2, 94% O), 389 (100% O), 435 (×2, 100% O), 487 (94% O). In a polar crystal these are the transverse frequencies.", "Each element's frequency in cm⁻¹, if one of its atoms moved in every primitive cell, all in step, with the other atoms held, as a root mean square over sites and directions: Bi 95, O 384 and Br 88. That leaves out the forces between an atom and its own copies, the nearest 3.9 Å away, so an atom that moved alone could be far faster. The root mean square of all the frequencies at Γ, with the three acoustic ones as zero, is 234 cm⁻¹."]}, "run_times": {"this_calculation": ["Our DFT code, r²SCANh DFPT Γ-point phonons with their ground state (6 atoms, 128 k-points): 2.6 min on 32 vCPUs (AMD EPYC)."]}}